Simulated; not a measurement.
{"formula": "Pd6SnAs", "space_group": "P4/mmm", "property": "plasma frequency and Fermi velocity", "method": {"name": "r²SCAN", "program": "The DFT code and BoltzTraP2 26.3.1", "known_error": "In our tests on 28 metals, its plasma frequencies missed the measured ones by 13% in the median and were mostly too high, most of all in the magnets Fe and FeSn, at 1.7 and 2.6 times the measured."}, "notes": ["BoltzTraP2 interpolated the bands from 165 irreducible k-points. The sums over the Fermi surface are at 300 K, without spin–orbit coupling. The plasma frequency is Drude's, unscreened. All electrons are taken to have one mean free path λ, which isn't calculated. Correlations that make electrons heavier are left out."], "values": {"plasma_frequency_eV": 3.22, "rms_fermi_velocity_1e5_m_per_s": 3.68, "resistivity_times_mean_free_path_1e-16_ohm_m2": 18.6, "lowest_plasma_frequency_eV": 3.03, "highest_plasma_frequency_eV": 3.31, "resistivity_times_mean_free_path_along_best_axis_1e-16_ohm_m2": 17.1, "resistivity_times_mean_free_path_along_worst_axis_1e-16_ohm_m2": 22.8}, "structure": {"cell": {"a": 3.969, "c": 7.914}, "sites": [["Pd", "1a", 0, 0, 0], ["Pd", "1b", 0, 0, 0.5], ["Pd", "4i", 0, 0.5, 0.2549], ["Sn", "1c", 0.5, 0.5, 0], ["As", "1d", 0.5, 0.5, 0.5]], "relaxed_in": "r²SCAN", "starting_structure": "a calculated one from the Alexandria database"}, "ground_state": {"method": "r²SCAN", "program": "dft", "energy_above_hull_meV_per_atom": 105, "magnetic_order": "none"}, "notes_on_the_results": {"notes": ["The plasma frequency is 3.31 eV in the ab plane and 3.03 along c, with a root mean square of 3.22. On their own k-mesh, these sums have 0.46 states per eV and atom at the Fermi level.", "The resistivity times λ is 17.1 × 10⁻¹⁶ Ω m² in the ab plane and 22.8 along c, with a harmonic mean of 18.6."]}, "run_times": {"this_property": ["r²SCAN single point with band energies, 2 runs (8 atoms, 384 k-points): 8 s (bands at 72 k-points) and 13 s (bands at 165 k-points) on 4 vCPUs (AMD EPYC).", "r²SCAN single point with band energies (8 atoms, 384 k-points, bands at 320 k-points): 15 s on 16 vCPUs (AMD EPYC).", "BoltzTraP2, band interpolation and Boltzmann transport, 2 runs (8 atoms, 7 bands): 4 s (72 irreducible k-points) and 5 s (165 irreducible k-points) on 4 vCPUs (AMD EPYC).", "Together these used 6.0 vCPU-minutes."]}}